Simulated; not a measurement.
{"formula": "Ti3NiIr2InAl2", "space_group": "Amm2", "property": "electric field gradients and quadrupole couplings", "method": {"name": "r²SCAN", "program": "our DFT code", "known_error": "These runs use's own PAW data, which differ from the ground state's."}, "notes": ["The gradients are for atoms at rest. Vzz is the tensor's principal value of largest size. A coupling is the size of eQVzz/h, for the isotope's tabulated quadrupole moment Q (Stone, IAEA, INDC(NDS)-0833, 2021). A site's number counts its element's sites in the structure's order.", "Spin–orbit coupling is left out, which can move the gradients at and beside Ir and In. In our tests it moved some heavy elements' by next to nothing, and Bi's in Bi₂Se₃ by over half."], "caution": "Some of these results are doubtful; see the notes after them.", "values": {"sites": {"Ti1": {"Vzz_1e21_V_per_m2": 2.23, "asymmetry": 0.46, "isotope": "49Ti", "quadrupole_coupling_size_MHz": 13.3, "highest_NQR_line_MHz": 2.79}, "Ti2": {"Vzz_1e21_V_per_m2": 4.23, "asymmetry": 0.15, "isotope": "49Ti", "quadrupole_coupling_size_MHz": 25.2, "highest_NQR_line_MHz": 5.4}, "Ni": {"Vzz_1e21_V_per_m2": 0.62, "asymmetry": 0.33, "isotope": "61Ni", "quadrupole_coupling_size_MHz": 2.42, "highest_NQR_line_MHz": 1.23}, "Ir": {"Vzz_1e21_V_per_m2": 25.8, "asymmetry": 0.56, "Vzz_axis": "along a", "isotope": "191Ir", "quadrupole_coupling_size_MHz": 509, "highest_NQR_line_MHz": 267}, "In": {"Vzz_1e21_V_per_m2": 8.96, "asymmetry": 0.34, "isotope": "115In", "quadrupole_coupling_size_MHz": 167, "highest_NQR_line_MHz": 27.6}, "Al": {"Vzz_1e21_V_per_m2": 1.42, "asymmetry": 0.39, "isotope": "27Al", "quadrupole_coupling_size_MHz": 5.02, "highest_NQR_line_MHz": 1.46}}}, "structure": {"cell": {"a": 3.043, "b": 12.51, "c": 7.231}, "sites": [["Ti", "2a", 0, 0, 0], ["Ti", "4d", 0, 0.1997, 0.4217], ["Ni", "2a", 0, 0, 0.6414], ["Ir", "4e", 0.5, 0.1703, 0.1077], ["In", "2b", 0.5, 0, 0.3549], ["Al", "4e", 0.5, 0.1343, 0.7487]], "relaxed_in": "r²SCAN", "starting_structure": "a calculated one from the Open Quantum Materials Database"}, "ground_state": {"method": "r²SCAN", "program": "our DFT code", "energy_above_hull_meV_per_atom": 30, "magnetic_order": "none"}, "notes_on_the_results": {"notes": ["By Löwdin's projections in our DFT code, Ir's d orbitals hold 8.00 electrons, and dxy + dx²−y² − (dxz + dyz)/2 − dz² is +0.11, with z along the axis of Vzz. These counts move charge from anions to cations, so they compare only between sites with like neighbours, and to about 0.03 electron. A positive imbalance makes Vzz more positive, but uneven p orbitals, which aren't counted, often outweigh it.", "The gradient at Ir is less sure than the known error says.", "The gradient at Ni is less sure than the known error says. In our repeats of gradients over 0.3 × 10²¹ V/m² that passed our other checks, our DFT code's and VASP's sizes differed by over a quarter at 17 of 48 sites of Ni, against 4% of the sites of most other elements.", "At Ti1, Ti2, Ni, In and Al, a coarser mesh of k-points may change the gradient by up to a quarter, or by 0.04 × 10²¹ V/m² where it is small."]}, "run_times": {"this_property": ["Our DFT code, r²SCAN single point with electric field gradients (9 atoms, 2,880 k-points): 4.4 min on 4 vCPUs (Intel Xeon).", "Our DFT code, r²SCAN single point with electric field gradients on a coarser k-mesh as a check (9 atoms, 1,440 k-points): 3.3 min on 4 vCPUs (Intel Xeon).", "Our DFT code, r²SCAN single point (9 atoms, 660 k-points): 35 s on 4 vCPUs (AMD EPYC).", "Together these used 33 vCPU-minutes."]}}